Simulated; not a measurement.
{"film": "densified amorphous SiO₂", "gas": "Cl₂", "method": "Plane-wave PAW DFT in VASP 6.6.1, at Γ, in fixed periodic cells with one neutral molecule or atom of the gas. The learned potential PET-MAD-S 1.6, with D3, proposed the sites and paths, and chose the optimiser's steps. Any structure here was then relaxed on r²SCAN+rVV10's own forces, with a cutoff of 400 eV and VASP's standard PAW datasets for most non-metals. Those settings also gave the vibrations, and leave multiple bonds such as N₂'s about 1% too long. Energies are single points at those structures, with more accurate datasets and a cutoff of 600 eV, in r²SCAN+rVV10, rev-vdW-DF2, PBE0-D3(BJ) and r²SCAN. The last lacks long-range dispersion, and any of them may prefer another site or path than the first's. Spin is assumed to be absent. Energies have no zero-point or thermal term, unless they say so.", "cells": "The film is modelled by 5 periodic cells, with no surface, which were chosen from 12 for a low energy and a wide gap. Each was built from chosen groups, with no dangling bond, by Wooten, Winer and Weaire's bond switching on our own rough springs, at a chosen 2.7 g/cm³, so its chemistry is assumed, and a deposited film has more defects. The learned potential PET-MAD-S 1.6 then relaxed each, with or without a brief anneal, and kept whichever of 40 or more local disturbances lowered it, and r²SCAN+rVV10 relaxed it to zero stress. This case tried 5 of them, with their atoms relaxed again in VASP.", "check_against_measurements": "This case has no verdict of its own. r²SCAN+rVV10's medians, with zero-point energy, were compared with measurements by marks that were set beforehand. For He, Ne, H₂, O₂, Ar and N₂ in plain, melt-quenched amorphous SiO₂ they're 0.07 eV from silica glass's heats of solution on average, and five bind too strongly. That passes the mark of 0.1 eV, but is 64% of their mean size, so it shows little more than that they're small. SiO₂ of ordinary density that was built by bond switching does the same.", "known_errors": "These are in r²SCAN+rVV10, with percentages of the values' mean size. A case's cells scatter by 0.12 eV (33%) on average, as a standard deviation, so a median of five is itself rough. In cells of 22 films, nearly all of light elements, eight k-points, relaxing at the final settings, or single points in a second code (our DFT code) each moved the value by at most 0.006 eV (under 2%) on average, as did eight copies of the cell with one molecule, in the learned potential. A harder search from another seed found a site more than 0.05 eV lower in 1 of 30 cells, by 0.38 eV (57% of that one).", "film_alone": {"atoms_in_a_cell": {"Si": 40, "O": 80}, "density_g_per_cm3": 2.55, "median_gap_at_Γ_eV": {"r²SCAN+rVV10": 6.13, "rev-vdW-DF2": 5.42, "PBE0-D3(BJ)": 8.2, "r²SCAN": 6.24}}, "definitions": "A cell's energy of solution is that of moving one molecule or atom from the vacuum to the lowest site found in that cell, and is negative where it binds. The gas has to stay whole, with no new covalent bond, though it may bind to a metal's ion, and H₂O, NH₃, HF and H₂ to any cation. The potential relaxed it from dozens of starts in each cell, and r²SCAN+rVV10 from the lowest few of those. A real film also has rare sites that cells so small lack, which could hold the first of a gas more tightly. The gas's vibrations are harmonic, with the film held. One whose force constant is negative or under 0.05 eV/Å² is listed as soft, and is raised to that wherever it's used. The film's strain energy is that of its atoms as they stand, with the gas taken away, minus the relaxed film's. Two of the film's atoms count as bonded up to 0.33 Å beyond their covalent radii's sum, but not a metal to a metal, Si or Ge, nor two cations that only share an edge. A bond is listed as broken or made only if their distance also changes by more than 0.5 Å.", "cells_with_a_value": 5, "doubts": ["Some of these results are doubtful; see the notes after them."], "free_gas_in_r²SCAN+rVV10": {"bonds_Å": [1.98], "wavenumbers_per_cm": [560]}, "median_energy_of_solution_eV": {"r²SCAN+rVV10": 0.22, "rev-vdW-DF2": 0.42, "PBE0-D3(BJ)": 0.31, "r²SCAN": 0.74}, "methods_with_dispersion_agree": {"on_the_sign": true, "spread_eV": 0.2, "as_a_percent_of_r²SCAN+rVV10's": 91}, "r²SCAN+rVV10's_median_with_the_gas's_zero-point_energy_eV": 0.27, "by_cell": {"cell 1": {"energy_above_the_free_gas_eV": {"r²SCAN+rVV10": 0.86, "rev-vdW-DF2": 1.02, "PBE0-D3(BJ)": 0.97, "r²SCAN": 1.41}, "r²SCAN+rVV10": {"zero-point_energy_above_the_free_gas's_eV": 0.05, "gas's_wavenumbers_per_cm": [110, 120, 150, 180, 240, 560], "gas's_bonds_Å": [1.964], "nearest_contacts_Å": "Cl···O 2.44, Cl···O 2.68, Cl···O 2.82, Cl···O 2.86, Cl···O 2.86, Cl···Si 2.91", "gas's_Bader_charge": -0.04, "from_its_centre_to_the_untouched_film's_nearest_atom_Å": 2.18, "film's_largest_move_Å": "O 0.47", "film's_strain_energy_eV": 0.54, "film's_bonds_changed": "none", "gas's_atoms_from_its_centre_Å": "Cl 0.52 -0.56 0.62; Cl -0.52 0.56 -0.62", "film's_atoms_within_4_Å_of_that_centre": "O -2.26 -1.16 0.78; O 1.88 2.16 0.59; O -1.56 0.95 2.31; O 2.26 1.07 -1.74; O -1.45 -2.23 -1.64; Si -2.63 -1.60 -0.74; Si -2.77 0.08 1.70; O -0.36 3.09 1.27; Si 0.82 3.29 0.18; O 1.38 -2.31 2.08; Si 1.16 2.01 -2.51; O -0.13 1.28 -3.17; O 0.58 3.08 -1.42; Si -0.54 2.17 2.62; O 2.87 -2.01 -0.11; Si 3.02 1.77 -0.48; O -3.23 -0.31 -1.51; O 0.91 1.66 3.18; O 2.07 -2.05 -2.67; O -3.77 0.95 0.73"}}, "cell 2": {"energy_above_the_free_gas_eV": {"r²SCAN+rVV10": -0.11, "rev-vdW-DF2": 0.03, "PBE0-D3(BJ)": -0.03, "r²SCAN": 0.4}, "r²SCAN+rVV10": {"zero-point_energy_above_the_free_gas's_eV": 0.04, "gas's_wavenumbers_per_cm": [70, 80, 110, 140, 190, 550], "gas's_bonds_Å": [1.976], "nearest_contacts_Å": "Cl···O 2.80, Cl···O 2.82, Cl···O 2.83, Cl···O 2.99, Cl···O 3.04, Cl···O 3.09", "gas's_Bader_charge": 0.0, "from_its_centre_to_the_untouched_film's_nearest_atom_Å": 2.75, "film's_largest_move_Å": "O 0.31", "film's_strain_energy_eV": 0.2, "film's_bonds_changed": "none", "gas's_atoms_from_its_centre_Å": "Cl -0.63 -0.61 0.45; Cl 0.63 0.61 -0.45", "film's_atoms_within_4_Å_of_that_centre": "O 1.00 -0.14 2.72; O 0.29 -2.25 -1.88; O -3.12 0.38 -0.42; O -1.00 2.77 1.31; O 1.42 -3.01 0.46; Si 0.36 -3.35 -0.69; Si 2.61 -0.04 2.48; O 0.03 -0.15 -3.68; O 3.12 1.23 1.63; O -3.02 -1.85 1.22; O -0.99 -3.61 0.15; O 3.12 -1.34 1.66; O 0.99 3.68 -0.31; O -2.39 0.46 -2.97; Si 0.04 -1.76 -3.41; O 3.23 -1.91 -0.93; Si 2.95 -2.51 0.55"}}, "cell 3": {"energy_above_the_free_gas_eV": {"r²SCAN+rVV10": 0.22, "rev-vdW-DF2": 0.47, "PBE0-D3(BJ)": 0.31, "r²SCAN": 0.74}, "r²SCAN+rVV10": {"zero-point_energy_above_the_free_gas's_eV": 0.04, "gas's_wavenumbers_per_cm": [90, 110, 140, 170, 210, 540], "gas's_bonds_Å": [1.978], "nearest_contacts_Å": "Cl···O 2.78, Cl···O 2.87, Cl···O 2.89, Cl···O 2.96, Cl···O 2.98, Cl···O 3.01", "gas's_Bader_charge": -0.01, "from_its_centre_to_the_untouched_film's_nearest_atom_Å": 2.48, "film's_largest_move_Å": "O 0.24", "film's_strain_energy_eV": 0.28, "film's_bonds_changed": "none", "gas's_atoms_from_its_centre_Å": "Cl 0.98 -0.06 0.08; Cl -0.98 0.06 -0.08", "film's_atoms_within_4_Å_of_that_centre": "O -0.07 2.68 -0.29; O 0.23 1.21 -2.56; O -0.50 -1.05 2.62; O -0.29 -2.47 -1.76; O -0.30 -2.97 0.85; Si -0.44 2.49 -1.85; Si 0.40 -2.34 2.15; Si -1.11 -3.10 -0.53; O 2.00 -2.12 1.82; O -2.54 -2.33 -0.49; O 1.14 2.63 2.10; Si 1.52 0.51 -3.21; O 1.40 -1.10 -3.19; Si 0.44 3.55 0.96; O -2.04 2.31 -2.07; O -3.19 -0.52 2.00; O 2.84 0.89 -2.38; Si -2.10 -1.16 2.97; O 3.99 0.02 -0.18; O -3.98 -0.06 -0.35"}}, "cell 4": {"energy_above_the_free_gas_eV": {"r²SCAN+rVV10": -0.2, "rev-vdW-DF2": 0.06, "PBE0-D3(BJ)": -0.16, "r²SCAN": 0.29}, "r²SCAN+rVV10": {"zero-point_energy_above_the_free_gas's_eV": 0.04, "gas's_wavenumbers_per_cm": [80, 90, 110, 130, 160, 560], "gas's_bonds_Å": [1.971], "nearest_contacts_Å": "Cl···O 2.89, Cl···O 2.94, Cl···O 3.02, Cl···O 3.07, Cl···O 3.13, Cl···O 3.14", "gas's_Bader_charge": 0.01, "from_its_centre_to_the_untouched_film's_nearest_atom_Å": 2.53, "film's_largest_move_Å": "O 1.06", "film's_strain_energy_eV": 0.16, "part_of_that_which_stays_once_the_film_is_relaxed_without_the_gas_eV": 0.09, "film's_bonds_changed": "none", "gas's_atoms_from_its_centre_Å": "Cl -0.58 0.77 -0.20; Cl 0.58 -0.77 0.20", "film's_atoms_within_4_Å_of_that_centre": "O 1.83 2.16 0.75; O -2.70 -1.14 0.79; O 0.02 -0.31 -3.09; O -1.41 -2.13 -1.91; O 2.43 1.46 -1.73; Si 2.98 1.54 -0.19; O -1.08 -2.05 2.66; Si -0.19 -1.92 -2.98; O 3.54 0.04 0.21; O -3.45 1.05 -0.50; Si -3.56 0.23 0.89; Si -2.25 -2.47 1.61; O -0.47 3.39 1.53; O 0.94 -2.88 -2.35; O -3.00 1.14 2.12; O -2.20 1.20 -2.93; Si -0.78 0.99 -3.67; Si 1.16 3.40 1.55; O -0.77 1.21 3.66; O 3.01 -2.32 -1.02; O -1.60 -3.57 0.64; O 1.64 -2.16 2.92"}}, "cell 5": {"energy_above_the_free_gas_eV": {"r²SCAN+rVV10": 0.3, "rev-vdW-DF2": 0.42, "PBE0-D3(BJ)": 0.41, "r²SCAN": 0.84}, "r²SCAN+rVV10": {"zero-point_energy_above_the_free_gas's_eV": 0.04, "gas's_wavenumbers_per_cm": [100, 110, 120, 170, 180, 550], "gas's_bonds_Å": [1.969], "nearest_contacts_Å": "Cl···O 2.61, Cl···O 2.89, Cl···O 2.90, Cl···O 2.93, Cl···O 2.97, Cl···O 3.01", "gas's_Bader_charge": -0.02, "from_its_centre_to_the_untouched_film's_nearest_atom_Å": 2.48, "film's_largest_move_Å": "O 0.38", "film's_strain_energy_eV": 0.31, "film's_bonds_changed": "none", "gas's_atoms_from_its_centre_Å": "Cl 0.64 0.29 -0.69; Cl -0.64 -0.29 0.69", "film's_atoms_within_4_Å_of_that_centre": "O -2.14 0.49 -1.74; O 1.23 1.39 2.15; O -1.08 2.75 -0.51; O 1.77 -2.39 -0.95; O -1.70 -2.06 -1.73; Si -1.80 2.07 -1.80; Si 1.55 0.00 2.94; O -0.37 -3.40 0.17; O 2.68 -0.70 2.02; O 0.42 -1.10 3.26; O 2.05 -0.33 -2.80; Si -2.82 -0.92 -2.01; Si 1.90 -1.94 -2.49; O -2.84 1.47 1.84; Si -1.71 -3.31 -0.69; O -0.67 2.25 -2.98; Si 1.17 -3.67 -0.13; O -2.07 -0.69 3.31; Si -0.14 3.99 -0.02; O 3.85 1.05 0.25"}}}, "notes_on_the_results": {"doubts": ["The gas broke up or bonded to the film in 32 of the learned potential's 1230 relaxations to a site. Those runs are left out. Many starts force it into tight places, so that share isn't a likelihood. Such a reaction could hold it more tightly, or carry it through in another form."]}, "run_times": ["r²SCAN+rVV10 relaxation and vibrations of the free gas, in VASP (2 atoms): 328 s on 16 vCPUs (AMD EPYC).", "single points in r²SCAN+rVV10, then rev-vdW-DF2, then r²SCAN, then PBE0-D3(BJ), in VASP, 16 runs (2 to 122 atoms): 321 to 1,918 s each on 16 vCPUs (AMD EPYC, Intel Xeon).", "r²SCAN+rVV10 relaxation of the film alone, in VASP, 13 runs (120 atoms): 204 to 3,557 s each on 16 vCPUs (AMD EPYC, Intel Xeon).", "the search for sites and paths with the learned potential PET-MAD-S 1.6, 5 runs (122 atoms): 2,490 to 10,346 s each on 16 vCPUs (Intel Xeon).", "r²SCAN+rVV10 relaxation of the gas at a site, in VASP, 11 runs (122 atoms): 143 to 935 s each on 16 vCPUs (AMD EPYC, Intel Xeon).", "r²SCAN+rVV10 search for the saddle at a top, in VASP, 23 runs (122 atoms): 372 to 1,113 s each on 16 vCPUs (AMD EPYC, Intel Xeon).", "r²SCAN+rVV10 relaxations from both sides of the highest top, in VASP, 5 runs (122 atoms): 1,499 to 2,134 s each on 16 vCPUs (AMD EPYC, Intel Xeon).", "single points in r²SCAN+rVV10, in VASP, 10 runs (120 atoms): 250 to 419 s each on 16 vCPUs (AMD EPYC, Intel Xeon).", "r²SCAN+rVV10 vibrations of the gas in the held film, in VASP, 10 runs (122 atoms): 628 to 1,524 s each on 16 vCPUs (AMD EPYC, Intel Xeon)."]}